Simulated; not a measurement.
{"formula": "BaGd2O4", "space_group": "Fd-3m", "property": "surface energy and band edges", "of": {"face": "(1 0 0)", "terminations": ["half a plane of Ba, with 2 O at 1.06 Å beneath it as cut", "half a plane of Ba, with 2 O at 1.06 Å beneath it as cut"]}, "method": {"name": "r²SCAN on a slab, with HSE06 for the band edges that are marked so", "program": "dft", "known_error": "Magnets with a gap are untested, and on ten faces of other crystals ionisation energies were on average 0.8 eV too low in r²SCAN and 0.4 eV off in HSE06, and up to 1.7 and 1.1 too low."}, "notes": ["The slab was started in the crystal's magnetic order, and no other was tried at the face.", "The band edges are the crystal's own, and leave out the face's states in the gap, which either side may hold.", "The moments are sizes, for each element's outermost atoms, however deep those lie. Each is within a sphere whose radius is about 0.4 of its atom's shortest bond, so a change in that bond at the face changes the value by that alone.", "The cut leaves half of one plane on each side, and a face that ends in a whole plane can have very different values.", "The cut breaks 7.9 Gd–O (2.34 Å) and 3.9 Ba–O (2.53 Å) bonds per nm², for the two new faces together.", "The slab's two sides end in the same planes, but their atoms may lie differently, so its energy and stress are their means, and any pair of numbers has one for each.", "The slab's atoms weren't shaken in DFT, so any distortion that orders the orbitals at the face may have been missed. In our tests with a U on six faces whose ions have a choice of orbitals, shaking lowered two surface energies, by 12 and 23%.", "The slab is bare and stoichiometric. A learned potential (PET-OMat, with Tb for Gd) chose its cut and starting positions, from which r²SCAN relaxed it, with its middle held. A reconstruction may have been missed.", "The remaining notes are on the crystal's structure and ground state.", "The gap in r²SCAN is typically 20 to 30% too narrow, by our tests.", "r²SCAN can choose the wrong magnetic order, or give one to a crystal that really has none."], "caution": "Some of these results are doubtful; see the notes after them.", "values": {"mean_surface_energy_J_per_m2": 0.94, "ionisation_energy_eV": [4.1, 4.11], "electron_affinity_eV": [0.63, 0.64], "ionisation_energy_hse06_eV": [4.84, 4.84], "electron_affinity_hse06_eV": [0.34, 0.34], "filled_surface_states_above_valence_top_eV": 0.22, "empty_surface_states_below_conduction_bottom_eV": 0.45, "mean_tensile_surface_stress_averaged_over_directions_N_per_m": 0.3, "outer_atoms_move_out_from_slab_middle_A": [{"Ba": -0.28}, {"Ba": -0.43}], "moment_within_spheres_of_topmost_atoms_μB": [{"Gd": 6.8}, {"Gd": 6.8}], "their_moment_within_spheres_in_the_crystal_μB": [{"Gd": 6.86}, {"Gd": 6.86}]}, "structure": {"origin_choice": 2, "cell": {"a": 10.088}, "sites": [["Ba", "8a", 0.125, 0.125, 0.125], ["Gd", "16d", 0.5, 0.5, 0.5], ["O", "32e", 0.2698, 0.2698, 0.2698]], "relaxed_in": "r²SCAN", "starting_structure": "a calculated one from the Open Quantum Materials Database", "slab": {"atoms": 112, "thickness_A": 20.2, "surface_cell": {"a": 7.13, "b": 14.27, "gamma": 90.0}}}, "ground_state": {"method": "r²SCAN", "program": "dft", "energy_above_hull_meV_per_atom": 28, "magnetic_order": "antiferromagnetic"}, "notes_on_the_results": {"notes": ["Relaxing forms new Ba–O bonds of 2.52 Å in place of severed ones.", "It moves Ba atoms by up to 1.3 Å, so the values are of a face that has rearranged, and may no longer end as it was cut.", "The lowest of the face's empty states lies only 1.08 eV under the lower of the two vacuum levels. If it's on that side, it may reach well outside the face.", "The remaining notes are on the crystal's structure and ground state.", "The crystal lies 28 meV per atom above another structure of this formula, one from the Materials Project in space group Pnma."]}, "run_times": {"this_property": ["The learned potential PET-OMat, first guess at the structure, which DFT may not use (14 atoms): 9 s on 4 vCPUs (AMD EPYC).", "The learned potential PET-OMat, screening and relaxations of candidate slabs, 4 runs (at most 96 atoms): from 45 s (1 face) to 3.5 min (7 faces) on 16 vCPUs, summing to 9.3 min.", "r²SCAN single point, 23 runs (spin-polarised): from 18 s (28 atoms, 28 k-points) to 18 min (70 atoms, 48 k-points, cell with vacuum) on 16 vCPUs, summing to 66 min.", "r²SCAN single point, 3 runs (14 atoms, spin-polarised): from 25 s (42 k-points) to 39 s (72 k-points) on 4 vCPUs (AMD EPYC), summing to 92 s.", "r²SCAN single point, 2 runs (84 atoms, spin-polarised, cell with vacuum): 11 min (40 k-points) and 13 min (64 k-points) on 32 vCPUs (AMD EPYC).", "r²SCAN relaxation in a fixed cell, 6 runs (spin-polarised, cell with vacuum): from 1.8 min (56 atoms, 6 k-points, 8 steps) to 7.2 min (84 atoms, 6 k-points, 11 steps) on 16 vCPUs (AMD EPYC), summing to 25 min.", "r²SCAN single point with band energies, 3 runs (spin-polarised, cell with vacuum): from 3.9 min (84 atoms, 12 k-points, bands at 14 k-points) to 11 min (112 atoms, 6 k-points, bands at 17 k-points) on 16 vCPUs (AMD EPYC), summing to 25 min.", "r²SCAN single point with band energies (14 atoms, 3×3×3 k-mesh, bands at 1 k-point, spin-polarised): 14 s on 4 vCPUs (AMD EPYC).", "HSE06 single point with band energies (14 atoms, 3×3×3 k-mesh, bands at 2 k-points, spin-polarised): 29 s on 16 vCPUs (AMD EPYC).", "HSE06 single point, 3 runs (spin-polarised, cell with vacuum): from 4.5 min (84 atoms, 2 k-points) to 6.7 min (56 atoms, 6 k-points) on 16 vCPUs (AMD EPYC), summing to 17 min.", "Together these used 51 vCPU-hours.", "These runs were for 7 cuts of its faces together."]}}